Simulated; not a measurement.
{"title": "The residual resistivity of ZrSi2 (C49) with vacancies on sites of Si, 2.9 for each 100 of all its sites, which is 4% of its Si sites", "composition, at.%": {"Zr": 34.3, "Si": 65.7}, "the perfect crystal": "ZrSi2 (C49), Cmcm (63)", "series": ["The residual resistivity of ZrSi2 (C49) with vacancies on sites of Si", "The residual resistivity of ZrSi2 (C49) with defects, about 3 for each 100 of all the crystal's sites", "The residual resistivity of silicides with vacancies on sites of Si, about 3 for each 100 of all the crystal's sites"], "method": "The Kubo–Greenwood formula, summed by our own script on the levels and velocities of plane-wave PAW DFT in VASP 6.6.1, in r²SCAN, PBEsol and LDA, all on structures that PBEsol relaxed at 400 eV on 2×2×2 k-points. Each method has one self-consistent run on each cell, on 8 other inequivalent k-points, at 400 eV, with a Gaussian smearing of 0.1 eV and the PBE PAW datasets Si and Zr_sv. The runs have no spin, and no moments were tried. A periodic cell conducts perfectly by itself, so each one's conductivity, as a mean over directions, was summed with an added scattering rate η of 0.1 to 0.5 eV (a Lorentzian's half width), and fitted to 1/(ρ + aη) + cη. The result is the cells' mean ρ, and the extrapolation is our own. The atoms are at rest, so it leaves out phonons, as well as grain boundaries, surfaces, spin–orbit coupling and localisation beyond the cell.", "structures found by": "Three supercells of different shapes each had 68 Zr and 136 Si sites. In each, 6 random Si atoms were taken out. Each cell was shaken and relaxed on the learned potential PET-MAD, and PBEsol then relaxed its atoms and its cell. The disorder is frozen in, and wasn't annealed. We didn't calculate whether the crystal would hold so much, or would hold it in this form, so a real film may instead have other defects, clusters or a second phase.", "our tests": "We compared about 680 of our results with about 3 defects for each 100 sites, in PBEsol, with the dilute limit by another method and program, which they needn't match exactly. In hosts with ample carriers, about 530 defects with no spin gave a median of 0.99 times that limit, with four fifths between 0.78 and 1.22 times, and all between 0.3 and 2.5. Another 70 weak scatterers, whose limit is under 5 µΩ·cm, gave 0.8 to 2.3 times, and 34 that were run with spin 0.2 to 1.9. In semimetals and other hosts with few carriers, 46 gave 0.1 to 3.3 times. That leaves out the cases that we call unresolved and ten whose guests lay in another place, and no larger amount was compared. The functionals share these errors, so their spread is no bound on them.", "lab check": "This method narrowly passed its lab check on crystals. r²SCAN (or PBEsol, for three with moments) was off by a factor of 1.32 on average, where our limit for passing is 1.35, against the measured residual resistivities of 21 crystals with 2 to 26% of vacancies or solutes. It gave 0.6 to 1.3 times the measured value, but 3.5 times for one nitride whose perfect crystal is unstable. It put in the right order all ten pairs that differ only in amount, and whose measured values differ by over 20%. None had interstitials or exchanged atoms, and none was of NiAl, TiN, Ru, Mo, Rh or Ir.", "results": {"r²SCAN": {"the residual resistivity, in µΩ·cm": 146, "the same from each cell alone, µΩ·cm": [148, 140, 150], "the same from η of 0.2 to 0.6 eV, µΩ·cm": 163, "the same for the perfect crystal, which should give zero, µΩ·cm": 5.4, "states at the Fermi level, per eV and atom": 0.21, "the perfect crystal's states there": 0.2}, "PBEsol": {"the residual resistivity, in µΩ·cm": 142, "the same from each cell alone, µΩ·cm": [142, 139, 146], "the same from η of 0.2 to 0.6 eV, µΩ·cm": 159, "the same for the perfect crystal, which should give zero, µΩ·cm": 6.1, "states at the Fermi level, per eV and atom": 0.23, "the perfect crystal's states there": 0.23}, "LDA": {"the residual resistivity, in µΩ·cm": 144, "the same from each cell alone, µΩ·cm": [143, 140, 148], "the same from η of 0.2 to 0.6 eV, µΩ·cm": 160, "the same for the perfect crystal, which should give zero, µΩ·cm": 6.2, "states at the Fermi level, per eV and atom": 0.23, "the perfect crystal's states there": 0.23}}, "the methods' range, as % of their mean": 3, "the resistivity over the number of defects for each 100 of all the sites, µΩ·cm": {"r²SCAN": 50, "PBEsol": 48, "LDA": 49}, "each element's rough share of the states at the Fermi level within the atoms' spheres, in r²SCAN, %": {"Zr": 72, "Si": 28}, "the relaxed cells, in PBEsol": {"density, g/cm³": 4.94, "the perfect crystal's density, g/cm³": 5.0, "swelling over the perfect crystal with as many sites, % by volume (unsure by 0.5 points or more)": -0.5, "the largest principal strain of any cell against the perfect crystal, at equal volumes, % (unsure by up to 2 points)": 0.4, "rms move of the atoms from their sites, Å": 0.06, "shortest and typical distance from an atom of the first element to the nearest of the second, Å": {"Zr–Zr": [3.46, 3.51], "Zr–Si": [2.65, 2.68], "Si–Si": [2.36, 2.48]}}, "the first cell": {"vectors, Å": [[-0.002, -14.503, -0.001], [3.682, 0.0, -14.601], [14.732, 0.002, 3.652]], "atoms, Å": [["Si", 5.53, -13.71, -11.85], ["Si", 5.48, -0.78, -13.69], ["Si", 5.52, -10.88, -13.69], ["Si", 5.53, -3.61, -11.87], ["Si", 3.69, -6.48, -4.55], ["Si", 3.67, -8.01, -6.4], ["Si", 3.67, -3.62, -6.38], ["Si", 3.7, -10.87, -4.53], ["Si", 3.68, -7.82, -2.6], ["Si", 3.66, -3.64, -2.74], ["Si", 3.69, -10.88, -0.92], ["Si", 7.36, -6.48, -11.87], ["Si", 3.67, -7.82, 0.78], ["Si", 3.69, -3.64, 0.9], ["Si", 7.38, -10.87, -11.89], ["Si", 5.51, -13.71, -8.23], ["Si", 5.53, -0.81, -10.04], ["Si", 5.52, -10.89, -10.05], ["Si", 5.54, -3.61, -8.21], ["Si", 5.52, -13.7, -4.56], ["Si", 5.57, -0.76, -6.39], ["Si", 5.52, -10.88, -6.38], ["Si", 5.54, -3.62, -4.55], ["Si", 5.56, -13.62, -0.92], ["Si", 5.53, -0.75, -2.72], ["Si", 5.51, -10.88, -2.73], ["Si", 5.5, -3.65, -0.91], ["Si", 9.2, -13.7, -11.87], ["Si", 5.53, -0.73, 0.89], ["Si", 5.51, -10.87, 0.91], ["Si", 9.2, -3.62, -11.88], ["Si", 7.36, -6.45, -8.21], ["Si", 7.36, -8.03, -10.03], ["Si", 7.36, -3.61, -10.04], ["Si", 7.37, -10.87, -8.21], ["Si", 7.36, -6.47, -4.55], ["Si", 7.35, -8.04, -6.38], ["Si", 7.4, -3.59, -6.39], ["Si", 7.37, -10.86, -4.55], ["Si", 7.32, -6.52, -0.92], ["Si", 7.37, -8.11, -2.73], ["Si", 7.36, -3.63, -2.74], ["Si", 11.04, -6.47, -11.88], ["Si", 7.37, -8.11, 0.91], ["Si", 7.39, -3.63, 0.93], ["Si", 11.04, -10.86, -11.86], ["Si", 9.21, -13.94, -8.07], ["Si", 9.2, -0.74, -10.03], ["Si", 9.2, -10.88, -10.03], ["Si", 9.2, -3.59, -8.2], ["Si", 9.2, -13.93, -4.71], ["Si", 9.21, -10.89, -6.39], ["Si", 9.2, -3.6, -4.57], ["Si", 9.19, -13.62, -0.9], ["Si", 9.2, -0.7, -2.72], ["Si", 9.22, -10.88, -2.74], ["Si", 9.19, -3.62, -0.91], ["Si", 12.89, -13.74, -11.85], ["Si", 9.19, -0.76, 0.9], ["Si", 9.23, -10.88, 0.91], ["Si", 12.89, -3.62, -11.87], ["Si", 11.04, -6.44, -8.21], ["Si", 11.04, -8.02, -10.04], ["Si", 11.06, -3.61, -10.04], ["Si", 11.04, -10.88, -8.21], ["Si", 11.04, -6.44, -4.56], ["Si", 11.05, -8.04, -6.39], ["Si", 11.07, -3.6, -6.39], ["Si", 11.02, -10.88, -4.54], ["Si", 11.04, -6.48, -0.91], ["Si", 11.05, -8.03, -2.74], ["Si", 11.06, -3.62, -2.74], ["Si", 11.03, -10.9, -0.91], ["Si", 14.73, -6.4, -11.85], ["Si", 11.05, -8.03, 0.93], ["Si", 11.07, -3.64, 0.9], ["Si", 11.03, -10.88, 2.72], ["Si", 12.9, -13.76, -8.22], ["Si", 12.96, -0.87, -10.04], ["Si", 12.89, -10.88, -10.03], ["Si", 12.88, -3.61, -8.22], ["Si", 12.91, -13.76, -4.56], ["Si", 12.84, -0.82, -6.39], ["Si", 12.9, -10.88, -6.39], ["Si", 12.87, -3.61, -4.55], ["Si", 12.89, -13.76, -0.94], ["Si", 12.91, -0.89, -2.75], ["Si", 12.89, -10.88, -2.74], ["Si", 12.89, -3.63, -0.93], ["Si", 12.89, -13.97, 2.88], ["Si", 12.89, -0.77, 0.92], ["Si", 12.9, -10.88, 0.93], ["Si", 12.89, -3.6, 2.75], ["Si", 14.73, -6.38, -8.23], ["Si", 14.73, -8.0, -10.03], ["Si", 14.73, -10.88, -8.21], ["Si", 14.73, -6.39, -4.54], ["Si", 14.73, -7.98, -6.39], ["Si", 14.73, -3.66, -6.39], ["Si", 14.73, -10.88, -4.57], ["Si", 14.74, -6.38, -0.93], ["Si", 14.74, -8.0, -2.73], ["Si", 14.74, -10.88, -0.9], ["Si", 14.78, -6.46, 2.74], ["Si", 14.73, -8.01, 0.9], ["Si", 14.71, -3.65, 0.93], ["Si", 14.72, -10.88, 2.74], ["Si", 16.56, -13.96, -8.35], ["Si", 16.57, -10.88, -10.04], ["Si", 16.58, -3.6, -8.23], ["Si", 16.56, -13.76, -4.54], ["Si", 16.58, -0.77, -6.39], ["Si", 16.57, -10.87, -6.4], ["Si", 16.58, -3.62, -4.54], ["Si", 1.82, -13.76, -4.56], ["Si", 1.81, -0.87, -6.39], ["Si", 1.84, -10.88, -6.38], ["Si", 1.85, -3.62, -4.56], ["Si", 1.83, -13.73, -0.92], ["Si", 1.84, -0.82, -2.74], ["Si", 1.83, -10.88, -2.74], ["Si", 1.87, -3.65, -0.91], ["Si", 3.69, -6.44, -11.86], ["Si", 3.68, -8.03, -13.68], ["Si", 3.65, -3.6, -13.68], ["Si", 3.68, -10.88, -11.87], ["Si", 3.69, -6.45, -8.22], ["Si", 3.69, -8.04, -10.05], ["Si", 3.63, -3.62, -10.04], ["Si", 3.68, -10.88, -8.21], ["Zr", 5.52, -5.73, -13.67], ["Zr", 5.54, -8.75, -11.88], ["Zr", 3.67, -13.0, -6.39], ["Zr", 3.71, -1.5, -4.57], ["Zr", 3.66, -13.0, -2.74], ["Zr", 3.68, -1.5, -0.9], ["Zr", 7.34, -13.0, -13.69], ["Zr", 7.37, -1.5, -11.87], ["Zr", 5.53, -5.73, -10.04], ["Zr", 5.52, -8.76, -8.22], ["Zr", 5.52, -5.73, -6.38], ["Zr", 5.49, -8.75, -4.56], ["Zr", 5.54, -5.76, -2.75], ["Zr", 5.51, -8.79, -0.91], ["Zr", 5.53, -5.76, 0.92], ["Zr", 9.18, -8.75, -11.86], ["Zr", 7.38, -12.99, -10.01], ["Zr", 7.36, -1.5, -8.23], ["Zr", 7.34, -12.97, -6.39], ["Zr", 7.36, -1.5, -4.54], ["Zr", 7.39, -12.97, -2.79], ["Zr", 7.36, -1.5, -0.92], ["Zr", 7.37, -12.96, 0.95], ["Zr", 11.03, -1.5, -11.86], ["Zr", 9.2, -5.74, -10.05], ["Zr", 9.2, -8.75, -8.21], ["Zr", 9.2, -5.74, -6.39], ["Zr", 9.21, -8.75, -4.58], ["Zr", 9.19, -5.75, -2.73], ["Zr", 9.25, -8.77, -0.91], ["Zr", 9.18, -5.76, 0.89], ["Zr", 12.89, -8.74, -11.84], ["Zr", 11.03, -12.99, -10.02], ["Zr", 11.04, -1.5, -8.24], ["Zr", 11.08, -12.98, -6.39], ["Zr", 11.03, -1.5, -4.54], ["Zr", 11.05, -13.01, -2.76], ["Zr", 11.03, -1.51, -0.9], ["Zr", 11.09, -13.01, 0.94], ["Zr", 11.04, -1.53, 2.67], ["Zr", 12.84, -5.73, -10.05], ["Zr", 12.89, -8.74, -8.21], ["Zr", 12.88, -5.75, -6.38], ["Zr", 12.9, -8.75, -4.56], ["Zr", 12.84, -5.74, -2.73], ["Zr", 12.89, -8.76, -0.92], ["Zr", 12.89, -5.76, 0.92], ["Zr", 12.89, -8.74, 2.74], ["Zr", 14.71, -12.99, -10.04], ["Zr", 14.72, -1.54, -8.15], ["Zr", 14.75, -13.0, -6.41], ["Zr", 14.73, -1.53, -4.62], ["Zr", 14.73, -13.0, -2.74], ["Zr", 14.73, -1.53, -0.88], ["Zr", 14.7, -13.01, 0.93], ["Zr", 14.74, -1.52, 2.72], ["Zr", 16.61, -5.73, -10.04], ["Zr", 16.57, -8.74, -8.21], ["Zr", 16.58, -5.76, -6.38], ["Zr", 16.57, -8.75, -4.56], ["Zr", 1.89, -5.73, -6.38], ["Zr", 1.86, -8.75, -4.55], ["Zr", 1.84, -5.75, -2.75], ["Zr", 1.81, -8.78, -0.92], ["Zr", 3.69, -12.99, -13.68], ["Zr", 3.7, -1.5, -11.85], ["Zr", 3.65, -13.0, -10.06], ["Zr", 3.71, -1.5, -8.21]]}, "run_times": ["relaxations with the learned potential PET-MAD, and not DFT, 4 runs (198 to 204 atoms): 17 to 38 s each on 4 vCPUs (AMD EPYC, Intel Xeon).", "PBEsol relaxation, in VASP, 4 runs (198 to 204 atoms): 2,121 to 3,667 s each on 32 vCPUs (AMD EPYC, Intel Xeon).", "r²SCAN single point with optical matrix elements, in VASP, 6 runs (198 to 204 atoms): 1,566 to 3,954 s each on 32 vCPUs (AMD EPYC).", "PBEsol single point with optical matrix elements, in VASP, 6 runs (198 to 204 atoms): 1,010 to 2,006 s each on 32 vCPUs (AMD EPYC).", "LDA single point with optical matrix elements, in VASP, 6 runs (198 to 204 atoms): 1,492 to 4,481 s each on 32 vCPUs (AMD EPYC, Intel Xeon)."]}